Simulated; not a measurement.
{"formula": "Sr2AgF8", "space_group": "Immm", "property": "lattice thermal conductivity", "of": {"temperature_K": 300}, "method": {"name": "the phonons' Boltzmann equation with three-phonon, four-phonon and isotope scattering but none by spins, and wave-like tunnelling between branches, on forces from r²SCAN", "program": "The DFT code, phono3py 4.13 and FourPhonon 1.3, with our own scripts for the force constants", "known_error": "In our test of r²SCAN near 300 K on 7 crystals with such strongly damped phonons, it was typically a factor of 1.4 from the measured value, and mostly too low. None of those was a metal or a magnet, or held hydrogen."}, "notes": ["The crystal is taken as perfectly ordered, and any mixing of its elements on one kind of site, as in a solid solution, would usually lower the conductivity, and greatly if their masses differ widely.", "The conductivity is a mean over directions, for the perfect lattice as it is at 0 K, whether or not that survives to this temperature.", "The force constants were fitted to the forces in 62 randomly displaced supercells, with Born charges found by perturbation theory with PBEsol, on the crystal as relaxed in that.", "The strongest bonds set the cubic forces' share, which says little of a loosely held atom.", "The carriers' medians are weighted by the heat that each mode carries, and that of the free path needn't be the product of the other two. These medians follow whichever modes still carry the heat, so more scattering can raise them.", "Branches are counted from the lowest at each wavevector.", "The phonons' mesh has 990 wavevectors, and a listed mode's share of the heat is that of all its equivalent wavevectors together. The modes nearest Γ also stand for the longer waves that the mesh misses, so their shares, and those of the lowest frequencies, depend on the mesh.", "Tunnelling between branches is in the conductivity, and is left out of the shares of the heat and of the medians.", "An element's sites are numbered in the order in which the structure lists them.", "The heat capacity and the diffusivity too are the vibrations' alone.", "Wavevectors q are in the reciprocal axes of the conventional cell.", "The remaining notes are on the crystal's structure and ground state.", "Where the moments lie on non-metals, the gap in r²SCAN can be far narrower than a hybrid functional's.", "r²SCAN can choose the wrong magnetic order, or give one to a crystal that really has none."], "caution": "Some of these results are doubtful; see the notes after them.", "values": {"conductivity_W_per_m_K": 1.7, "conductivity_by_axis_W_per_m_K": {"a": 1.7, "b": 1.9, "c": 1.4}, "isotopically_pure_conductivity_W_per_m_K": 1.7, "conductivity_in_100_nm_grains_W_per_m_K": 1.5, "conductivity_by_axis_within_one_100_nm_grain_W_per_m_K": {"a": 1.5, "b": 1.7, "c": 1.2}, "frequency_below_which_heat_is_carried_in_100_nm_grains_cm-1": {"50%": 65, "90%": 239}, "percent_of_heat_by_the_lowest_three_branches_in_100_nm_grains": 60, "lattice_thermal_diffusivity_mm2_per_s": 0.6, "isochoric_heat_capacity_MJ_per_m3_K": 2.77, "heat_carriers": {"median_free_path_nm": 5.5, "median_speed_km_per_s": 2.1, "median_lifetime_ps": 2.4, "percent_of_heat_capacity_that_carries_half_the_heat": 1.4}, "frequency_below_which_heat_is_carried_cm-1": {"50%": 59, "90%": 227}, "percent_of_heat_by_frequency_cm-1": {"0 to 50": 41, "50 to 100": 30, "100 to 150": 12, "150 to 200": 4, "200 to 250": 5, "250 to 300": 4, "over 300": 4}, "percent_of_heat_by_branch": {"1": 16, "2": 28, "3": 21, "4": 3, "5": 3, "6": 3, "7 to 33": 26}, "modes_that_carry_the_most_heat": [{"branch": 2, "at": "q = (0, 0, 1/5)", "equivalent_wavevectors": 2, "frequency_cm-1": 18, "speed_km_per_s": 3.3, "lifetime_ps": 38, "percent_of_heat": 2.5}, {"branch": 2, "at": "q = (0, 1/9, 0)", "equivalent_wavevectors": 2, "frequency_cm-1": 23, "speed_km_per_s": 3.2, "lifetime_ps": 24, "percent_of_heat": 2.4}, {"branch": 3, "at": "q = (1/11, 0, 0)", "equivalent_wavevectors": 2, "frequency_cm-1": 31, "speed_km_per_s": 4.4, "lifetime_ps": 13, "percent_of_heat": 2.3}, {"branch": 3, "at": "q = (1/11, 1/9, 1/5)", "equivalent_wavevectors": 8, "frequency_cm-1": 50, "speed_km_per_s": 4.2, "lifetime_ps": 4.7, "percent_of_heat": 2.2}, {"branch": 3, "at": "q = (0, 0, 1/5)", "equivalent_wavevectors": 2, "frequency_cm-1": 21, "speed_km_per_s": 4.0, "lifetime_ps": 20, "percent_of_heat": 1.9}, {"branch": 3, "at": "q = (1/11, 0, 1/5)", "equivalent_wavevectors": 4, "frequency_cm-1": 38, "speed_km_per_s": 4.2, "lifetime_ps": 7.7, "percent_of_heat": 1.9}, {"branch": 3, "at": "q = (0, 1/9, 1/5)", "equivalent_wavevectors": 4, "frequency_cm-1": 44, "speed_km_per_s": 4.7, "lifetime_ps": 5.3, "percent_of_heat": 1.8}, {"branch": 2, "at": "q = (1/11, 0, 1/5)", "equivalent_wavevectors": 4, "frequency_cm-1": 23, "speed_km_per_s": 2.9, "lifetime_ps": 15, "percent_of_heat": 1.7}], "heat_capacity_weighted_anharmonic_linewidth_percent_of_frequency": 5.7, "cubic_forces_at_classical_thermal_displacements_percent_of_harmonic": 24, "four_phonon_percent_of_heat_carrying_phonons_scattering": 13, "tunnelling_percent_of_conductivity": 22}, "structure": {"cell": {"a": 4.442, "b": 5.129, "c": 12.724}, "sites": [["Ag", "2a", 0, 0, 0], ["Sr", "4i", 0, 0, 0.3171], ["F", "4h", 0, 0.1942, 0.5], ["F", "4j", 0.5, 0, 0.2148], ["F", "8l", 0, 0.2471, 0.1154]], "relaxed_in": "r²SCAN", "starting_structure": "a calculated one from the Alexandria database"}, "ground_state": {"method": "r²SCAN", "program": "dft", "energy_above_hull_meV_per_atom": 40, "magnetic_order": "antiferromagnetic"}, "notes_on_the_results": {"notes": ["The forces are those of the antiferromagnetic state that was calculated, at 0 K. Its spins then have less symmetry than the crystal, so the fit averages the force constants over their domains, and misses the harmonic forces by 3.9%. Heat that the spins carry is left out, and so is their scattering of phonons. That scattering would lower the lattice's part, above all where the spins are disordered. In our test at 300 K, MnF₂, MnO and MnTe, and NiO and Fe₂O₃ with a U, came out at 0.7 to 1.4 times their measured conductivities, but Cr₂O₃ at 3.4 times.", "The conductivity would be 13% higher without four-phonon scattering, and unchanged in the relaxation-time approximation.", "Our own correction for the longest sound waves, which phono3py's mesh samples poorly, gives 8% of the conductivity.", "The grains' walls are taken to scatter every phonon. The conductivity in grains includes 0.37 W/(m K) of tunnelling, which was calculated again with the walls' scattering added to the modes' widths. The values by axis within one grain include tunnelling.", "Tunnelling isn't calculated again for the mean values without four-phonon scattering and with one isotope of each element, but is held at 0.37 W/(m K).", "By the fitted force constants, the lowest optical mode at Γ is 75 cm⁻¹, with 100% of its kinetic energy on F (87% on F3); and the lowest mode of the waves that double the cell, at q = (0, 1/2, 1/2), is 51 cm⁻¹, moving the atoms mostly along a, with 48% of its kinetic energy on Ag and 47% on F (25% on F3 and 17% on F1). A mode can be low because its atoms are heavy, so these shares needn't show which atom is held most loosely.", "At 300 K its phonons are strongly damped. Heat then also shifts their frequencies, which is left out, and can change the value by a third or more.", "A separate calculation of its harmonic spectrum, by frozen waves, found no imaginary mode at its own wavevectors."]}, "run_times": {"this_property": ["Drawing of randomly displaced supercells: 3 s on 4 vCPUs (AMD EPYC).", "r²SCAN single point, 66 runs (spin-polarised): from 17 s (66 atoms, 2×2×2 k-mesh) to 2.6 min (110 atoms, 12 k-points) on 16 vCPUs, summing to 58 min.", "PBEsol single point (22 atoms, 36 k-points, spin-polarised): 18 s on 4 vCPUs (Intel Xeon).", "PBEsol single point, 2 runs (22 atoms, spin-polarised): 9 s (120 k-points) and 29 s (192 k-points) on 16 vCPUs.", "PBEsol relaxation (22 atoms, 72 k-points, spin-polarised, 7 steps): 22 s on 16 vCPUs (Intel Xeon).", "PBEsol single point with band energies, 2 runs (22 atoms, 120 k-points, spin-polarised): 33 s (bands at 55 k-points) and 47 s (bands at 157 k-points) on 16 vCPUs.", "PBEsol DFPT permittivity and Born charges with their ground state (22 atoms, 120 k-points, further k-points of its own for the field's response, spin-polarised): 3.0 min on 16 vCPUs (Intel Xeon).", "phono3py and FourPhonon, phonon Boltzmann transport with three-phonon scattering and randomly sampled four-phonon processes, after a fit of force constants to given forces (11 atoms, 990 three-phonon q-points): 6.4 min on 16 vCPUs (AMD EPYC).", "Together these used 19 vCPU-hours."]}}